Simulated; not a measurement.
{"formula": "NaLa6FeI12", "space_group": "R-3", "property": "magnetic ground state among collinear orders", "method": {"name": "r²SCAN+rVV10", "program": "dft", "known_error": "On insulators without a U in our tests, it told rightly whether a magnet has a net moment or is an antiferromagnet in 124 of 135, missed measured ordered moments by 0.4 μB on average, and gave an order to 9 of 22 that really have none. Its competing phases and elements may have used any of our builds. Put on one zero, their energies agreed within 0.13 meV per atom in nine of ten, but about one magnetic run in fifty ended in another state."}, "notes": ["The moments are spins alone, and a site's is that within a sphere whose radius is about 0.4 of its atom's shortest bond.", "The values with spin–orbit coupling rest on a further run, with no atom moved and the spins started along c. All the others leave it out.", "Without a U, the gap in r²SCAN+rVV10 of a compound with moments on an open d shell can be several times too narrow.", "r²SCAN puts the magnetic metals Cr, Fe and Co too low in energy beside many of their compounds, so this crystal's energy above the hull may be too high."], "caution": "Some of these results are doubtful; see the notes after them.", "values": {"magnetic_order": "antiferromagnetic", "kind_of_order_is_decided_in_this_method": false, "net_moment_μB_per_formula_unit": 0.0, "site_moments_μB": {"La": [0.22, -0.22], "Fe": [1.44, -1.44]}, "with_spin_orbit": {"sizes_of_spin_moments_μB": {"La": 0.21, "Fe": 1.44}}, "without_it_on_the_same_k_points": {"sizes_of_spin_moments_μB": {"La": 0.22, "Fe": 1.44}}, "list_of_orders": [{"order": "the ground state's order (spins opposed in all of the Fe–Fe pairs at 9.97 Å)", "energy_meV_per_magnetic_atom": -17.1}, {"order": "spins opposed in 2/3 of the Fe–Fe pairs at 9.97 Å", "energy_meV_per_magnetic_atom": -11.5}, {"order": "spins opposed in 1/3 of the Fe–Fe pairs at 9.97 Å", "energy_meV_per_magnetic_atom": -6.0}, {"order": "parallel spins on Fe", "energy_meV_per_magnetic_atom": 0}]}, "structure": {"cell": {"a": 16.058, "c": 10.98}, "sites": [["Na", "3a", 0, 0, 0], ["La", "18f", 0.0452, 0.1614, 0.3494], ["Fe", "3b", 0, 0, 0.5], ["I", "18f", 0.0186, 0.5876, 0.1652], ["I", "18f", 0.0514, 0.1832, 0.8363]], "relaxed_in": "r²SCAN+rVV10", "starting_structure": "a calculated one from the Open Quantum Materials Database"}, "ground_state": {"method": "r²SCAN+rVV10", "program": "dft", "energy_above_hull_meV_per_atom": 32}, "notes_on_the_results": {"notes": ["Its opposed spins lie so far apart that its lead over parallel ones probably comes from another filling of the orbitals, and not from their coupling, so the kind of order isn't decided.", "By their coarse meshes of k-points, the list's energies can be several meV off.", "Spins are opposed in all of the Fe–Fe pairs at 9.97 Å and in all at 10.98 Å. The spins form alternating (001) layers, 3.7 Å apart. The pairs that I bridges at over 140° are La–I–La at 6.62 Å (173°), all opposed.", "This is the lowest state found from eight collinear starts. The list's distances and energies, per Fe, are from rougher runs with fewer k-points, on the structure relaxed from parallel spins. With the two compared states relaxed and with the full k-points, this state lies 17.3 meV per Fe below the state whose large Fe spins are parallel. The list leaves out the state without moments, which lies at +909."]}}